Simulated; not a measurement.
{"fragment": "Al(CH3)3", "formula": "AlC3H9", "covered_by": "Cl*, 9 in the cell, or 8.0 a nm²", "face": "Mo(110)", "about": "Part of a network of reactions for the thermal atomic layer deposition of Mo on itself. The slab was cut from the crystal at rev-vdW-DF2's lattice (a = 3.149 Å), and is 6.7 Å thick, with its lowest 50% of atoms held. In rev-vdW-DF2's tests of this slab with Cl, CO and an adatom, a finer k-mesh than the energies' moved an energy of adsorption by up to 0.03 eV (1.5%), a wider cell (where the site was the same) by 0.02 eV (0.8%), and more held layers by 0.02 eV (0.9%), where the percentages are of those energies' mean size. ", "method": "Plane-wave PAW DFT in our DFT code. rev-vdW-DF2 made the structures and vibrations, from starts that learned potentials proposed, and r²SCAN+rVV10, optB88-vdW and RPBE are single points on those structures. optB88-vdW is close kin to rev-vdW-DF2, so their agreement shows little. RPBE has no dispersion, so it binds large fragments too weakly, to the slab and to each other. A star marks what is adsorbed. Energies are electronic, with no zero-point energy unless they say so. PET-MAD ran with D3 dispersion. The slab is Mo64, with its lowest 32 atoms held, in a cell of 1.12 nm² by 25 Å, with a dipole correction. Its k-mesh is 2×2 shifted for structures and 3×3 for energies, which are extrapolated from a Gaussian smearing of 0.2 eV. Each energy had a search for lower electronic states. rev-vdW-DF2's also tested for a magnet, and the other methods have spin only where it found one. In a bond or a structure the slab's atoms are marked (s) and the layer's (l), and z is from the slab's highest atom under the layer alone. Atoms count as bonded within 1.22 times the sum of their covalent radii plus 0.1 Å, and hollows of different stacking aren't told apart. Wavenumbers are with the slab held still, so by the reduced mass the stretch of a bond to one of its atoms is too low, by up to about half where that atom is much the lighter. The layer is held still too, so the stretch of a heavy atom's bond to one of its light atoms can be several times too low. The layer's copies are spectators, and whatever the equation names is added to them. Every structure has that same count, which stay whole on the slab but are arranged anew, and its energy is taken against the layer alone, as its own search arranged it, which needn't be the lowest way. What is added can squeeze the spectators into the rest of a small cell, which can cost more than on a wide face at this coverage. Only a metal atom that is added, bare or in a complex, may bond to spectators, and not if one of its ligands is their like. Any other bond to one counts as another species, and so as another step. Whether such a layer would form, or last at a process's temperature, isn't tested here.", "the_layer_alone_in_rev-vdW-DF2": {"copies_by_their_bonds": {"Cl to 3 Mo": 8, "Cl to 4 Mo": 1}}, "known_errors": ["Against 9 binding energies of H, O and small molecules on Ru, Rh and Ir, derived from measurements, the mean absolute error was 0.33 eV (29% of the mean size) in rev-vdW-DF2, 0.49 (43%) in r²SCAN+rVV10, 0.33 (29%) in optB88-vdW and 0.29 (25%) in RPBE. In rev-vdW-DF2, all of them were too strong. RPBE's error is mostly that of NH₃ and two alkanes, which it binds too weakly or not at all. In rev-vdW-DF2, 7 differences between them of over 0.2 eV (0.61 on average) were 25% off, and 100% had the right sign. So rev-vdW-DF2 missed our pass mark (0.2 eV and 25%, with differences under 50% off and 85% right in sign). Trends between faces are barely tested. No measured case had a halogen, a precursor or a large ligand, or was on Mo or a compound.", "In all 26 whole reactions that were checked against tabulated enthalpies (of metal halides, carbonyls and RuO₄), all four methods put the way from the gaseous precursor to the film too far uphill, by a mean 1.6 to 1.9 eV a molecule (47% to 57% of the mean size). Their spread doesn't show this error, and how it's shared among the steps is unknown.", "That check is of clean faces. Among spectators only two values were checked, water's binding among O on Ru and CO's barrier to burning among O on Rh (with 0.44 of a layer, against the measured 0.5), and the mean absolute error was 0.18 eV (20% of the mean size) in rev-vdW-DF2, 0.33 (37%) in r²SCAN+rVV10, 0.18 (21%) in optB88-vdW and 0.27 (30%) in RPBE. These are too few for a pass.", "A lower arrangement may exist. A fragment that is no step's reactant has seldom had such a start.", "Of 161 random states and tops on covered faces, a search twice as long from another seed found one lower by over 0.1 eV for 29 (18%), by 1.12 eV at most, and only a higher one for 25. It found one for 1 of the 2 that had none.", "In 14 random cases with no spin in the narrower cells, VASP's r²SCAN+rVV10 gave the saddles' heights over their two ends within 0.008 eV of this program's on average (1.0% of their mean size), and 0.04 eV at worst."], "search": "The learned potential PET-MAD relaxed 56 starts, and then 48 changes to the lowest. The starts brought the free molecule down onto the layer or into a hole in it, or took its poses from the clean face, so a lower form may lie behind a barrier. Some were set aside, as it broke up (2 starts). Another learned potential relaxed the lowest again. DFT relaxed 5 of the proposed structures.", "reaction": "Al(CH3)3(g) → Al(CH3)3*", "its_energy_eV": {"covered": {"rev-vdW-DF2": -0.5, "r²SCAN+rVV10": -0.55, "optB88-vdW": -0.65, "RPBE": 0.22, "range": "0.87 eV, 181% of their mean size (0.15 eV without RPBE)", "signs": "differ, but only by RPBE's"}, "clean": {"rev-vdW-DF2": -1.86, "r²SCAN+rVV10": -2.17, "optB88-vdW": -1.77, "RPBE": -0.57}}, "rise_from_the_clean_face_eV": {"rev-vdW-DF2": 1.36, "r²SCAN+rVV10": 1.61, "optB88-vdW": 1.13, "RPBE": 0.78, "range": "0.83 eV, 68% of their mean size (0.48 eV without RPBE)", "signs": "agree"}, "entrance": {"about": "A rough estimate of what it costs to get through the layer. PET-MAD pressed the molecule through the layer onto the slab and lifted it off in several ways, and DFT relaxed only the highest point of the lowest one or two, with the height of its centre held and springs that keep its bonds from stretching far, which can raise it. A point whose layer then moved by over 0.8 Å is passed over, so the easiest way in may be lower. It lay 3.2 Å from the slab. That is no saddle, it includes any rearranging of the layer, and the factor has no entropy. In rev-vdW-DF2 it takes 0.5 eV/Å to hold it there, so it's on a steep slope, and the top lies elsewhere. The layer moved by up to 0.6 Å in that relaxation, so a point further in may lie higher.", "above_the_free_molecule_eV": {"rev-vdW-DF2": 0.31, "r²SCAN+rVV10": 0.19, "optB88-vdW": 0.29, "RPBE": 1.98, "range": "1.79 eV, 258% of their mean size (0.12 eV without RPBE)", "signs": "agree"}, "°C": [200, 300, 400], "log10_Boltzmann_factor": {"rev-vdW-DF2": [-3.3, -2.7, -2.3], "r²SCAN+rVV10": [-2.0, -1.7, -1.4], "optB88-vdW": [-3.1, -2.6, -2.2], "RPBE": [-21.1, -17.4, -14.8], "range": [19.1, 15.7, 13.4], "range_without_RPBE": [1.3, 1.0, 0.9]}}, "in_rev-vdW-DF2": {"bonded": "it lies clear of the slab; Al to a spectator's Cl", "bonded_on_the_clean_face": "Al to 3 Mo; C to 1 Mo (×3)", "bonds_to_the_slab_Å": "none, and the nearest contact is 4.18 Å", "own_bonds_Å": {"Al1–C2": 1.97, "Al1–C6": 1.97, "Al1–C10": 1.97}, "bader_charge_e": 0.01, "bader_charges_e": {"Al1": 2.26, "C2": -0.71, "C6": -0.71, "C10": -0.71}, "work_function_eV": {"the_layer_alone": 4.59, "with_it": 4.84}, "wavenumbers_cm-1": "31 37 47 67 79 86 91 93 112 169 174 174 504 549 555 566 625 628 684 727 728 1174 1177 1181 1394 1396 1396 1403 1404 1410 2915 2916 2923 2979 2980 2983 2996 3000 3005", "to_the_nearest_spectators_Å": ["Al1–Cl(l) 2.78", "H4–Cl(l) 3.10", "H8–Cl(l) 3.12"], "structure_Å": "Al1 0.00 0.00 4.44; C2 0.06 1.94 4.78; H3 -0.05 2.14 5.86; H4 1.02 2.40 4.47; H5 -0.75 2.49 4.27; C6 -1.75 -0.90 4.32; H7 -2.25 -0.89 5.30; H8 -1.67 -1.96 4.01; H9 -2.44 -0.40 3.62; C10 1.65 -1.06 4.64; H11 1.59 -2.05 4.16; H12 2.53 -0.54 4.23; H13 1.86 -1.25 5.71; Cl(l) 0.39 0.09 1.69; Cl(l) 2.28 2.73 1.66; Cl(l) -0.07 -3.26 1.68"}, "notes": ["Al(CH3)3* is bound differently on the clean face (Al to 3 Mo; C to 1 Mo (×3)), so the two faces' values are of unlike states."], "doubts": ["Some of these results are doubtful; see the notes after them."], "notes_on_the_results": {"doubts": ["In rev-vdW-DF2 3 of 5 starts of Al(CH3)3* on the clean face didn't stay as they were. The lowest of those became Al(CH3)* + 2 CH3*, 1.31 eV below the given state, which may be short-lived."]}, "run_times": ["a search for a fragment's layers with the learned potential PET-MAD (80 atoms): 1,005 s on 16 vCPUs (AMD EPYC).", "anneals by molecular dynamics, and relaxations with a learned potential, and not DFT (73 atoms): 76 s on one shared H100.", "relaxations with a learned potential, and not DFT, 2 runs (73 to 86 atoms): 2 s each on one shared H100.", "rev-vdW-DF2 relaxation of a slab in our DFT code, 10 runs (73 to 86 atoms): 45 to 565 s each on 16 vCPUs (AMD EPYC, Intel Xeon).", "rev-vdW-DF2 single point on a slab in our DFT code, with a search for lower electronic states, 5 runs (73 to 86 atoms): 20 to 641 s each on 16 vCPUs (AMD EPYC, Intel Xeon).", "a search for a fragment's poses with the learned potential PET-MAD (77 atoms): 574 s on 16 vCPUs (AMD EPYC).", "a search for a fragment's poses among spectators with the learned potential PET-MAD (86 atoms): 531 s on 16 vCPUs (AMD EPYC).", "r²SCAN+rVV10 single point on a slab in our DFT code, with a search for lower electronic states, 3 runs (73 to 86 atoms): 122 to 414 s each on 16 vCPUs (AMD EPYC, Intel Xeon).", "optB88-vdW single point on a slab in our DFT code, with a search for lower electronic states, 3 runs (73 to 86 atoms): 48 to 94 s each on 16 vCPUs (AMD EPYC, Intel Xeon).", "RPBE single point on a slab in our DFT code, with a search for lower electronic states, 3 runs (73 to 86 atoms): 36 to 87 s each on 16 vCPUs (AMD EPYC).", "rev-vdW-DF2 force constants of an adsorbate by finite differences in our DFT code, 3 runs (86 atoms): 384 to 845 s each on 16 vCPUs (AMD EPYC, Intel Xeon).", "rev-vdW-DF2 relaxation with a molecule's height held in our DFT code, with the learned potential PET-MAD choosing the steps, 2 runs (86 atoms): 297 to 459 s each on 16 vCPUs (AMD EPYC, Intel Xeon)."]}